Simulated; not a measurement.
{"material": "CaAl₂ on Si(110)", "family": "metallic compounds on silicon and germanium", "design": {"semiconductor": "Si", "face": "(110)", "contact": "CaAl2"}, "name": "CaAl₂ on Si(110)", "semiconductor": "Si", "semiconductor_face": "(110)", "contact": "CaAl2", "contact_structure": "relaxed from COD 1010450", "contact_space_group": "Fd-3m", "spin": "none, so any magnetic order is left out", "terminating_element": null, "segregated_element": null, "method": "Periodic cells of alternating semiconductor and contact, each with two interfaces and its own orientation of the contact, which takes the strain. The learned potential PET-MAD chose each cell's endings and arrangement. Our DFT code then relaxed all but the semiconductor's middle in r²SCAN (PAW, 480 eV). A barrier joins r²SCAN's Fermi level to the bulk's HSE06 band edges through the electrostatic potential in that middle, with spin–orbit coupling in the valence edge. It and the interface energy are means of the cell's two interfaces. The interface energy is against the bulk semiconductor and the strained contact, whose strain energy is the learned potential's, at the chemical potentials given, which are in the middle of any range that is left free, and against the pure element for any added atoms. That with no reservoir has each cell at the potentials that favour it least, of those that the two crystals allow. A relaxation has settled once its forces are under 0.12 eV/Å and the next step promises under 0.03 eV, or once they are under 0.35 eV/Å and two steps have gained under 0.03 eV.", "check_against_measurements": {"summary": "This method failed its comparison with measurements on such contacts. Against published barriers of 12 compound contacts on Si and Ge, half of them sputtered nitrides and most with one reading, it was 0.30 eV off (root mean square). The difference between two contacts was 0.36 eV off, which is worse than the 0.26 eV of predicting none, and had the right sign in only 7 of 18 pairs that differ by 0.2 eV or more. Three of the nitrides, including the worst miss, had an amorphous layer at the interface, which the calculation lacks, but it fails without them too. SiGe and interface energies are unchecked. So these values are this method's, and aren't known to be a real contact's.", "properties": {}}, "notes": ["every interface is clean and at 0 K; the search lets the outer 3 to 4 Å of each crystal mix, which for a reactive metal can take up most or all of the contact, as that may be only 11 Å thick", "the search is short and can miss the lowest arrangement, and the barriers have no image lowering or band bending", "the k-mesh is shifted to leave out the zone's centre, so states at a band's very edge aren't sampled; a negative barrier means that the Fermi level lies in the band, and its size is rough", "VASP supplied the band edges' small steps from the k-mesh to the true extrema, and the spin–orbit shift"], "electron_barrier_eV": 0.42, "hole_barrier_eV": 0.7, "hse06_band_gap_eV": 1.12, "interface_energy_J_per_m2": 0.59, "interface_energy_with_no_reservoir_J_per_m2": 0.74, "values_are": "means over the cells", "cells_without_a_result": 0, "barrier_standard_error_eV": 0.1, "barrier_standard_error_is": "from the 0.14 eV by which such a contact's cells usually scatter", "chemical_potentials_against_the_elements_eV": {"Si": 0.0, "Ca": -0.55, "Al": -0.27}, "cells": [{"contact_face": "(100)", "contact_strains_percent": [2.2, -3.6], "area_angstrom2": 62.8, "formula": "Al28Ca16Si78", "electron_barrier_eV": 0.38, "hole_barrier_eV": 0.74, "interface_energy_J_per_m2": 0.53, "k_mesh": [6, 2, 1], "largest_force_eV_per_angstrom": 0.023, "relaxation_settled": true, "thickest_mixed_layer_angstrom": 0.0, "contact_atoms": 44, "contact_atoms_over_3.6_angstrom_from_the_semiconductors": 28, "structure_from_the_learned_potential": {"lattice_angstrom": [[0.0, 5.44, 0.0], [-11.539, 0.0, 0.0], [4.784, -0.029, 39.522]], "species": ["Al", "Al", "Al", "Al", "Ca", "Ca", "Al", "Al", "Al", "Al", "Ca", "Ca", "Si", "Si", "Si", "Si", "Si", "Si", "Si", "Si", "Si", "Si", "Si", "Si", "Si", "Si", "Si", "Si", "Si", "Si", "Si", "Si", "Si", "Si", "Si", "Si", "Si", "Si", "Si", "Si", "Si", "Si", "Si", "Si", "Si", "Si", "Si", "Si", "Si", "Si", "Si", "Si", "Si", "Si", "Si", "Si", "Si", "Si", "Si", "Si", "Si", "Si", "Si", "Si", "Si", "Si", "Si", "Si", "Si", "Si", "Si", "Si", "Si", "Si", "Si", "Si", "Si", "Si", "Si", "Si", "Si", "Si", "Si", "Si", "Si", "Si", "Si", "Si", "Si", "Si", "Ca", "Ca", "Al", "Al", "Al", "Al", "Ca", "Ca", "Al", "Al", "Al", "Al", "Ca", "Ca", "Al", "Al", "Al", "Al", "Ca", "Ca", "Al", "Al", "Al", "Al", "Ca", "Ca", "Al", "Al", "Al", "Al", "Ca", "Ca"], "cartesian_positions_angstrom": [[-0.493, 0.65, -15.748], [-6.262, 0.735, -15.748], [-9.105, 0.734, -15.748], [-3.334, 0.648, -15.747], [-7.684, 3.519, -14.717], [-1.914, 3.301, -14.712], [-10.613, 4.771, -13.871], [-4.843, 2.047, -13.87], [-10.525, 2.045, -13.871], [-4.756, 4.774, -13.87], [-7.681, 0.95, -12.792], [-1.912, 0.431, -12.788], [-1.914, 2.913, -11.552], [-7.683, 3.907, -11.552], [-9.686, 2.656, -11.514], [-3.916, 4.165, -11.515], [-5.679, 2.658, -11.513], [-11.449, 4.162, -11.513], [-1.914, 1.472, -9.641], [-7.684, 5.346, -9.64], [-9.588, 1.313, -9.602], [-5.778, 1.312, -9.602], [-3.822, 0.065, -9.6], [-0.007, 0.068, -9.601], [-9.606, 2.722, -7.706], [-5.768, 2.722, -7.706], [-11.536, 4.092, -7.708], [-3.835, 4.091, -7.708], [-1.916, 2.744, -7.672], [-7.686, 4.069, -7.674], [-1.919, 1.355, -5.768], [-9.615, 1.366, -5.774], [-5.762, 1.365, -5.774], [0.007, -0.001, -5.771], [-7.69, 0.01, -5.765], [-3.847, -0.002, -5.771], [0.0, 4.08, -3.846], [-7.693, 4.08, -3.846], [-3.846, 4.08, -3.846], [-9.616, 2.72, -3.846], [-5.77, 2.72, -3.846], [-1.923, 2.72, -3.846], [-9.616, 1.36, -1.923], [-5.77, 1.36, -1.923], [-1.923, 1.36, -1.923], [-7.693, 0.0, -1.923], [-3.846, 0.0, -1.923], [0.0, 0.0, -1.923], [-7.693, 4.08, 0.0], [-3.846, 4.08, 0.0], [0.0, 4.08, 0.0], [-5.77, 2.72, 0.0], [-1.923, 2.72, 0.0], [-9.616, 2.72, 0.0], [-5.77, 1.36, 1.923], [-1.923, 1.36, 1.923], [-9.616, 1.36, 1.923], [-3.846, 0.0, 1.923], [0.0, 0.0, 1.923], [-7.693, 0.0, 1.923], [-3.846, 4.08, 3.846], [0.0, 4.08, 3.846], [-7.693, 4.08, 3.846], [-1.923, 2.72, 3.846], [-9.616, 2.72, 3.846], [-5.77, 2.72, 3.846], [-1.93, 1.361, 5.772], [-9.616, 1.361, 5.771], [-5.773, 1.35, 5.766], [-0.004, 0.005, 5.766], [-7.7, -0.006, 5.772], [-3.847, -0.006, 5.772], [-11.546, 4.058, 7.671], [-5.777, 2.733, 7.672], [-3.858, 4.08, 7.706], [-7.695, 4.081, 7.706], [-9.627, 2.711, 7.706], [-1.927, 2.711, 7.707], [-7.687, 0.052, 9.6], [-3.874, 0.049, 9.602], [-9.645, 1.296, 9.597], [-1.917, 1.295, 9.598], [-11.551, 5.33, 9.64], [-5.779, 1.455, 9.639], [-9.551, 2.639, 11.507], [-3.78, 4.136, 11.509], [-7.789, 4.143, 11.509], [-2.015, 2.634, 11.511], [-11.554, 3.886, 11.548], [-5.787, 2.892, 11.551], [-5.778, 0.406, 12.78], [-11.546, 0.928, 12.788], [-8.703, 2.022, 13.862], [-2.935, 4.747, 13.864], [-2.855, 2.017, 13.867], [-8.622, 4.752, 13.867], [-5.779, 3.277, 14.712], [-0.01, 3.493, 14.713], [-7.2, 0.623, 15.742], [-1.432, 0.709, 15.743], [-10.128, 0.71, 15.742], [-4.36, 0.62, 15.743], [-8.664, 3.381, 16.752], [-2.894, 3.384, 16.753], [-5.778, 1.993, 17.746], [-0.01, 2.056, 17.778], [-5.782, 4.71, 17.778], [-0.011, 4.773, 17.747], [-8.665, 0.659, 18.755], [-2.896, 0.666, 18.754], [-4.34, 3.385, 19.759], [-10.11, 3.385, 19.759], [-7.227, 3.369, 19.761], [-1.456, 3.398, 19.76], [-5.782, 0.658, 20.762], [-0.012, 0.666, 20.764], [-2.898, 4.774, 21.77], [-8.665, 4.71, 21.742], [-2.898, 2.053, 21.742], [-8.671, 1.99, 21.772], [-5.784, 3.38, 22.767], [-0.014, 3.382, 22.768]]}, "structure_relaxed_in_r2scan": {"lattice_angstrom": [[0.0, 5.44, 0.0], [-11.539, 0.0, 0.0], [4.806, -0.024, 39.559]], "species": ["Al", "Al", "Al", "Al", "Ca", "Ca", "Al", "Al", "Al", "Al", "Ca", "Ca", "Si", "Si", "Si", "Si", "Si", "Si", "Si", "Si", "Si", "Si", "Si", "Si", "Si", "Si", "Si", "Si", "Si", "Si", "Si", "Si", "Si", "Si", "Si", "Si", "Si", "Si", "Si", "Si", "Si", "Si", "Si", "Si", "Si", "Si", "Si", "Si", "Si", "Si", "Si", "Si", "Si", "Si", "Si", "Si", "Si", "Si", "Si", "Si", "Si", "Si", "Si", "Si", "Si", "Si", "Si", "Si", "Si", "Si", "Si", "Si", "Si", "Si", "Si", "Si", "Si", "Si", "Si", "Si", "Si", "Si", "Si", "Si", "Si", "Si", "Si", "Si", "Si", "Si", "Ca", "Ca", "Al", "Al", "Al", "Al", "Ca", "Ca", "Al", "Al", "Al", "Al", "Ca", "Ca", "Al", "Al", "Al", "Al", "Ca", "Ca", "Al", "Al", "Al", "Al", "Ca", "Ca", "Al", "Al", "Al", "Al", "Ca", "Ca"], "cartesian_positions_angstrom": [[-0.502, 0.633, -15.764], [-6.272, 0.743, -15.764], [-9.107, 0.743, -15.764], [-3.338, 0.634, -15.763], [-7.689, 3.547, -14.744], [-1.92, 3.268, -14.743], [-10.637, 4.765, -13.894], [-4.868, 2.051, -13.895], [-10.507, 2.046, -13.893], [-4.738, 4.769, -13.893], [-7.685, 0.966, -12.79], [-1.915, 0.408, -12.789], [-1.913, 2.911, -11.584], [-7.683, 3.902, -11.585], [-9.695, 2.65, -11.509], [-3.925, 4.162, -11.509], [-5.672, 2.651, -11.508], [-11.441, 4.162, -11.508], [-1.914, 1.482, -9.65], [-7.684, 5.328, -9.649], [-9.587, 1.308, -9.595], [-5.779, 1.306, -9.596], [-3.818, 0.062, -9.594], [-0.01, 0.064, -9.595], [-9.602, 2.72, -7.703], [-5.77, 2.72, -7.704], [-11.54, 4.087, -7.704], [-3.833, 4.087, -7.703], [-1.917, 2.735, -7.672], [-7.686, 4.073, -7.672], [-1.919, 1.351, -5.768], [-9.617, 1.367, -5.772], [-5.762, 1.367, -5.773], [0.008, -0.004, -5.772], [-7.689, 0.013, -5.766], [-3.847, -0.003, -5.771], [0.0, 4.08, -3.846], [-7.693, 4.08, -3.846], [-3.846, 4.08, -3.846], [-9.616, 2.72, -3.846], [-5.77, 2.72, -3.846], [-1.923, 2.72, -3.846], [-9.616, 1.36, -1.923], [-5.77, 1.36, -1.923], [-1.923, 1.36, -1.923], [-7.693, 0.0, -1.923], [-3.846, 0.0, -1.923], [0.0, 0.0, -1.923], [-7.693, 4.08, 0.0], [-3.846, 4.08, 0.0], [0.0, 4.08, 0.0], [-5.77, 2.72, 0.0], [-1.923, 2.72, 0.0], [-9.616, 2.72, 0.0], [-5.77, 1.36, 1.923], [-1.923, 1.36, 1.923], [-9.616, 1.36, 1.923], [-3.846, 0.0, 1.923], [0.0, 0.0, 1.923], [-7.693, 0.0, 1.923], [-3.846, 4.08, 3.846], [0.0, 4.08, 3.846], [-7.693, 4.08, 3.846], [-1.923, 2.72, 3.846], [-9.616, 2.72, 3.846], [-5.77, 2.72, 3.846], [-1.932, 1.363, 5.771], [-9.615, 1.363, 5.77], [-5.774, 1.348, 5.766], [-0.004, 0.009, 5.767], [-7.701, -0.007, 5.772], [-3.846, -0.007, 5.772], [-11.546, 4.065, 7.67], [-5.776, 2.727, 7.671], [-3.86, 4.08, 7.702], [-7.693, 4.08, 7.703], [-9.63, 2.712, 7.702], [-1.923, 2.712, 7.703], [-7.684, 0.053, 9.594], [-3.876, 0.053, 9.592], [-9.646, 1.296, 9.592], [-1.914, 1.296, 9.594], [-11.549, 5.317, 9.647], [-5.779, 1.472, 9.647], [-9.54, 2.635, 11.505], [-3.77, 4.15, 11.504], [-7.792, 4.145, 11.504], [-2.023, 2.639, 11.505], [-11.55, 3.887, 11.579], [-5.78, 2.898, 11.58], [-5.783, 0.393, 12.782], [-11.552, 0.95, 12.783], [-8.732, 2.028, 13.887], [-2.962, 4.75, 13.886], [-2.833, 2.031, 13.886], [-8.603, 4.746, 13.886], [-5.782, 3.25, 14.735], [-0.012, 3.528, 14.734], [-7.199, 0.613, 15.754], [-1.43, 0.722, 15.753], [-10.134, 0.722, 15.754], [-4.365, 0.613, 15.754], [-8.665, 3.381, 16.76], [-2.895, 3.393, 16.76], [-5.768, 1.976, 17.785], [-0.022, 2.063, 17.798], [-5.792, 4.709, 17.798], [0.001, 4.797, 17.786], [-8.663, 0.652, 18.745], [-2.894, 0.68, 18.745], [-4.336, 3.385, 19.772], [-10.105, 3.386, 19.772], [-7.22, 3.352, 19.772], [-1.45, 3.419, 19.772], [-5.777, 0.651, 20.799], [-0.007, 0.68, 20.799], [-2.902, 4.795, 21.759], [-8.647, 4.708, 21.748], [-2.878, 2.061, 21.747], [-8.671, 1.974, 21.76], [-5.772, 3.378, 22.787], [-0.003, 3.391, 22.787]]}}, {"contact_face": "(111)", "contact_strains_percent": [-1.6, -3.6], "area_angstrom2": 104.6, "formula": "Al52Ca30Si126", "electron_barrier_eV": 0.46, "hole_barrier_eV": 0.66, "interface_energy_J_per_m2": 0.65, "rough_electron_barriers_at_the_semiconductors_upper_and_lower_faces_from_the_field_in_its_middle_eV": [0.56, 0.35], "k_mesh": [6, 2, 1], "largest_force_eV_per_angstrom": 0.03, "relaxation_settled": true, "thickest_mixed_layer_angstrom": 0.0, "contact_atoms": 82, "contact_atoms_over_3.6_angstrom_from_the_semiconductors": 60, "structure_from_the_learned_potential": {"lattice_angstrom": [[0.0, 5.44, 0.0], [-19.232, 0.0, 0.0], [4.374, 1.891, 40.823]], "species": ["Al", "Al", "Al", "Al", "Al", "Al", "Al", "Al", "Al", "Al", "Al", "Al", "Ca", "Ca", "Ca", "Ca", "Al", "Al", "Al", "Al", "Ca", "Ca", "Si", "Si", "Si", "Si", "Si", "Si", "Si", "Si", "Si", "Si", "Si", "Si", "Si", "Si", "Si", "Si", "Si", "Si", "Si", "Si", "Si", "Si", "Si", "Si", "Si", "Si", "Si", "Si", "Si", "Si", "Si", "Si", "Si", "Si", "Si", "Si", "Si", "Si", "Si", "Si", "Si", "Si", "Si", "Si", "Si", "Si", "Si", "Si", "Si", "Si", "Si", "Si", "Si", "Si", "Si", "Si", "Si", "Si", "Si", "Si", "Si", "Si", "Si", "Si", "Si", "Si", "Si", "Si", "Si", "Si", "Si", "Si", "Si", "Si", "Si", "Si", "Si", "Si", "Si", "Si", "Si", "Si", "Si", "Si", "Si", "Si", "Si", "Si", "Si", "Si", "Si", "Si", "Si", "Si", "Si", "Si", "Si", "Si", "Si", "Si", "Si", "Si", "Si", "Si", "Si", "Si", "Si", "Si", "Si", "Si", "Si", "Si", "Si", "Si", "Si", "Si", "Si", "Si", "Si", "Si", "Si", "Si", "Si", "Si", "Si", "Si", "Ca", "Ca", "Ca", "Ca", "Al", "Al", "Al", "Al", "Ca", "Ca", "Ca", "Ca", "Al", "Al", "Al", "Al", "Al", "Al", "Al", "Al", "Al", "Al", "Al", "Al", "Ca", "Ca", "Ca", "Ca", "Al", "Al", "Al", "Al", "Ca", "Ca", "Ca", "Ca", "Al", "Al", "Al", "Al", "Al", "Al", "Al", "Al", "Al", "Al", "Al", "Al", "Ca", "Ca", "Ca", "Ca", "Al", "Al", "Al", "Al", "Ca", "Ca", "Ca", "Ca"], "cartesian_positions_angstrom": [[-13.526, 2.061, -15.904], [-3.901, 4.75, -15.874], [-15.892, 3.484, -15.847], [-6.277, 3.327, -15.817], [-18.282, 4.907, -15.82], [-8.679, 1.9, -15.804], [-18.293, 2.168, -15.782], [-8.689, 4.637, -15.768], [-1.5, 0.744, -15.753], [-11.132, 0.628, -15.75], [-13.55, 4.795, -15.7], [-3.925, 2.016, -15.682], [-1.578, 3.557, -14.145], [-11.21, 3.251, -14.144], [-15.726, 0.916, -13.814], [-6.109, 0.452, -13.796], [-17.466, 3.667, -13.578], [-7.86, 3.146, -13.566], [-12.645, 0.545, -13.365], [-3.02, 0.822, -13.362], [-9.49, 0.436, -12.862], [-19.097, 0.938, -12.867], [-15.358, 4.049, -11.751], [-5.746, 2.771, -11.748], [-13.417, 2.545, -11.72], [-3.799, 4.269, -11.712], [-2.081, 2.582, -11.512], [-11.698, 4.234, -11.513], [-9.576, 3.024, -11.513], [-19.19, 3.794, -11.516], [-17.159, 2.556, -11.363], [-7.544, 4.266, -11.357], [-5.698, 1.517, -9.688], [-15.312, 5.3, -9.689], [-13.496, 1.381, -9.646], [-9.641, 1.502, -9.657], [-3.88, 5.437, -9.642], [-0.025, 5.313, -9.657], [-1.938, 1.29, -9.576], [-11.557, 0.086, -9.576], [-17.267, 1.145, -9.557], [-7.652, 0.23, -9.55], [-17.295, 2.642, -7.703], [-7.678, 4.169, -7.7], [-13.454, 2.717, -7.702], [-3.837, 4.095, -7.703], [-1.929, 2.696, -7.683], [-5.764, 2.78, -7.707], [-11.545, 4.116, -7.684], [-15.38, 4.032, -7.71], [-9.606, 2.8, -7.694], [-19.221, 4.012, -7.695], [-13.463, 1.357, -5.775], [-9.611, 1.387, -5.785], [-5.765, 1.385, -5.789], [-1.917, 1.347, -5.76], [-17.304, 1.336, -5.755], [-11.535, 0.018, -5.758], [-7.689, 0.03, -5.752], [-3.847, 0.008, -5.773], [0.005, -0.022, -5.784], [-15.383, -0.02, -5.787], [-11.539, 4.08, -3.846], [-7.693, 4.08, -3.846], [-3.846, 4.08, -3.846], [0.0, 4.08, -3.846], [-15.386, 4.08, -3.846], [-9.616, 2.72, -3.846], [-5.77, 2.72, -3.846], [-1.923, 2.72, -3.846], [-17.309, 2.72, -3.846], [-13.462, 2.72, -3.846], [-9.616, 1.36, -1.923], [-5.77, 1.36, -1.923], [-1.923, 1.36, -1.923], [-17.309, 1.36, -1.923], [-13.462, 1.36, -1.923], [-7.693, 0.0, -1.923], [-3.846, 0.0, -1.923], [-19.232, 0.0, -1.923], [-15.386, 0.0, -1.923], [-11.539, 0.0, -1.923], [-7.693, 4.08, 0.0], [-3.846, 4.08, 0.0], [0.0, 4.08, 0.0], [-15.386, 4.08, 0.0], [-11.539, 4.08, 0.0], [-5.77, 2.72, 0.0], [-1.923, 2.72, 0.0], [-17.309, 2.72, 0.0], [-13.462, 2.72, 0.0], [-9.616, 2.72, 0.0], [-5.77, 1.36, 1.923], [-1.923, 1.36, 1.923], [-17.309, 1.36, 1.923], [-13.462, 1.36, 1.923], [-9.616, 1.36, 1.923], [-3.846, 0.0, 1.923], [-19.232, 0.0, 1.923], [-15.386, 0.0, 1.923], [-11.539, 0.0, 1.923], [-7.693, 0.0, 1.923], [-3.846, 4.08, 3.846], [0.0, 4.08, 3.846], [-15.386, 4.08, 3.846], [-11.539, 4.08, 3.846], [-7.693, 4.08, 3.846], [-1.923, 2.72, 3.846], [-17.309, 2.72, 3.846], [-13.462, 2.72, 3.846], [-9.616, 2.72, 3.846], [-5.77, 2.72, 3.846], [-1.927, 1.338, 5.806], [-17.322, 1.336, 5.757], [-13.429, 1.386, 5.766], [-9.653, 1.388, 5.768], [-5.765, 1.339, 5.761], [-0.01, -0.052, 5.812], [-15.374, 0.036, 5.731], [-11.542, 0.01, 5.795], [-7.712, 0.035, 5.739], [-3.847, -0.05, 5.811], [-15.346, 4.064, 7.587], [-9.698, 2.812, 7.645], [-13.39, 2.805, 7.647], [-7.74, 4.075, 7.611], [-19.22, 3.98, 7.744], [-3.875, 3.988, 7.745], [-5.84, 2.662, 7.704], [-17.25, 2.657, 7.699], [-1.934, 2.599, 7.818], [-11.544, 4.283, 7.863], [-15.168, 5.336, 9.538], [-7.922, 5.364, 9.561], [-17.188, 1.175, 9.572], [-5.897, 1.198, 9.591], [-19.214, 5.363, 9.662], [-9.556, 1.616, 9.643], [-3.903, 5.346, 9.68], [-13.553, 1.616, 9.651], [-1.947, 1.28, 9.827], [-11.558, 0.213, 10.057], [-8.585, 3.5, 10.983], [-14.514, 3.536, 11.037], [-16.789, 2.681, 11.321], [-6.322, 2.634, 11.396], [-4.276, 3.881, 11.492], [-18.724, 4.022, 11.53], [-11.595, 2.698, 11.917], [-1.883, 2.502, 12.521], [-6.674, 5.356, 12.588], [-16.355, 5.41, 12.597], [-13.17, 5.311, 13.126], [-8.226, 2.573, 13.319], [-3.525, 5.255, 13.465], [-17.995, 2.61, 13.51], [-9.974, 5.303, 13.611], [-14.722, 2.597, 13.878], [-0.334, 5.277, 14.081], [-5.046, 2.573, 14.058], [-12.303, 3.964, 15.418], [-7.549, 3.942, 15.555], [-9.945, 2.594, 15.511], [-14.699, 5.312, 15.56], [-12.304, 1.241, 15.526], [-7.541, 1.2, 15.622], [-17.106, 3.939, 15.685], [-2.707, 3.918, 15.714], [-5.127, 5.29, 15.698], [-2.706, 1.202, 15.734], [-17.108, 1.209, 15.712], [-0.318, 2.559, 15.744], [-0.301, 5.287, 17.472], [-14.695, 2.592, 17.357], [-9.938, 5.306, 17.278], [-5.138, 2.565, 17.454], [-16.295, 5.307, 17.985], [-11.523, 2.588, 17.881], [-6.742, 5.294, 17.977], [-1.92, 2.566, 18.062], [-17.914, 2.576, 18.615], [-13.11, 5.314, 18.54], [-8.344, 2.579, 18.545], [-3.526, 5.282, 18.634], [-15.515, 3.957, 20.322], [-10.728, 1.228, 20.286], [-5.938, 3.918, 20.34], [-1.108, 1.201, 20.379], [-15.515, 1.237, 20.329], [-10.732, 3.948, 20.282], [-5.936, 1.197, 20.341], [-1.108, 3.919, 20.372], [-17.927, 5.298, 20.351], [-13.119, 2.602, 20.299], [-8.342, 5.294, 20.307], [-3.525, 2.555, 20.377], [-17.926, 2.586, 22.093], [-13.129, 5.342, 22.057], [-8.335, 2.568, 22.06], [-3.532, 5.25, 22.107], [-14.721, 2.633, 22.673], [-9.94, 5.308, 22.642], [-5.132, 2.523, 22.694], [-0.309, 5.288, 22.69], [-16.332, 5.328, 23.27], [-11.529, 2.625, 23.294], [-6.74, 5.265, 23.27], [-1.914, 2.527, 23.333]]}, "structure_relaxed_in_r2scan": {"lattice_angstrom": [[0.0, 5.44, 0.0], [-19.232, 0.0, 0.0], [4.396, 1.888, 40.819]], "species": ["Al", "Al", "Al", "Al", "Al", "Al", "Al", "Al", "Al", "Al", "Al", "Al", "Ca", "Ca", "Ca", "Ca", "Al", "Al", "Al", "Al", "Ca", "Ca", "Si", "Si", "Si", "Si", "Si", "Si", "Si", "Si", "Si", "Si", "Si", "Si", "Si", "Si", "Si", "Si", "Si", "Si", "Si", "Si", "Si", "Si", "Si", "Si", "Si", "Si", "Si", "Si", "Si", "Si", "Si", "Si", "Si", "Si", "Si", "Si", "Si", "Si", "Si", "Si", "Si", "Si", "Si", "Si", "Si", "Si", "Si", "Si", "Si", "Si", "Si", "Si", "Si", "Si", "Si", "Si", "Si", "Si", "Si", "Si", "Si", "Si", "Si", "Si", "Si", "Si", "Si", "Si", "Si", "Si", "Si", "Si", "Si", "Si", "Si", "Si", "Si", "Si", "Si", "Si", "Si", "Si", "Si", "Si", "Si", "Si", "Si", "Si", "Si", "Si", "Si", "Si", "Si", "Si", "Si", "Si", "Si", "Si", "Si", "Si", "Si", "Si", "Si", "Si", "Si", "Si", "Si", "Si", "Si", "Si", "Si", "Si", "Si", "Si", "Si", "Si", "Si", "Si", "Si", "Si", "Si", "Si", "Si", "Si", "Si", "Si", "Ca", "Ca", "Ca", "Ca", "Al", "Al", "Al", "Al", "Ca", "Ca", "Ca", "Ca", "Al", "Al", "Al", "Al", "Al", "Al", "Al", "Al", "Al", "Al", "Al", "Al", "Ca", "Ca", "Ca", "Ca", "Al", "Al", "Al", "Al", "Ca", "Ca", "Ca", "Ca", "Al", "Al", "Al", "Al", "Al", "Al", "Al", "Al", "Al", "Al", "Al", "Al", "Ca", "Ca", "Ca", "Ca", "Al", "Al", "Al", "Al", "Ca", "Ca", "Ca", "Ca"], "cartesian_positions_angstrom": [[-13.533, 2.048, -15.928], [-3.912, 4.767, -15.9], [-15.889, 3.464, -15.865], [-6.265, 3.344, -15.844], [-18.289, 4.906, -15.825], [-8.68, 1.905, -15.807], [-18.291, 2.167, -15.784], [-8.692, 4.645, -15.777], [-1.507, 0.751, -15.746], [-11.135, 0.623, -15.744], [-13.558, 4.786, -15.724], [-3.928, 2.026, -15.699], [-1.582, 3.55, -14.141], [-11.211, 3.258, -14.142], [-15.729, 0.937, -13.817], [-6.108, 0.442, -13.804], [-17.463, 3.676, -13.586], [-7.856, 3.138, -13.584], [-12.64, 0.561, -13.381], [-3.017, 0.802, -13.381], [-9.491, 0.435, -12.849], [-19.1, 0.937, -12.852], [-15.369, 4.033, -11.755], [-5.747, 2.776, -11.749], [-13.412, 2.547, -11.718], [-3.787, 4.26, -11.714], [-2.086, 2.564, -11.509], [-11.714, 4.245, -11.51], [-9.585, 3.025, -11.505], [-19.192, 3.783, -11.507], [-17.159, 2.54, -11.357], [-7.547, 4.259, -11.354], [-5.696, 1.514, -9.693], [-15.314, 5.292, -9.694], [-13.5, 1.383, -9.652], [-9.645, 1.506, -9.651], [-3.88, 5.423, -9.649], [-0.024, 5.302, -9.652], [-1.942, 1.28, -9.572], [-11.562, 0.087, -9.571], [-17.268, 1.14, -9.54], [-7.654, 0.232, -9.544], [-17.296, 2.638, -7.698], [-7.681, 4.168, -7.702], [-13.457, 2.712, -7.704], [-3.84, 4.093, -7.703], [-1.932, 2.69, -7.683], [-5.764, 2.775, -7.711], [-11.549, 4.115, -7.683], [-15.38, 4.03, -7.712], [-9.61, 2.798, -7.69], [-19.225, 4.008, -7.692], [-13.464, 1.356, -5.776], [-9.611, 1.386, -5.784], [-5.769, 1.384, -5.79], [-1.919, 1.345, -5.759], [-17.305, 1.337, -5.751], [-11.536, 0.018, -5.758], [-7.689, 0.025, -5.752], [-3.847, 0.007, -5.775], [0.006, -0.023, -5.784], [-15.385, -0.022, -5.79], [-11.539, 4.08, -3.846], [-7.693, 4.08, -3.846], [-3.846, 4.08, -3.846], [0.0, 4.08, -3.846], [-15.386, 4.08, -3.846], [-9.616, 2.72, -3.846], [-5.77, 2.72, -3.846], [-1.923, 2.72, -3.846], [-17.309, 2.72, -3.846], [-13.462, 2.72, -3.846], [-9.616, 1.36, -1.923], [-5.77, 1.36, -1.923], [-1.923, 1.36, -1.923], [-17.309, 1.36, -1.923], [-13.462, 1.36, -1.923], [-7.693, 0.0, -1.923], [-3.846, 0.0, -1.923], [-19.232, 0.0, -1.923], [-15.386, 0.0, -1.923], [-11.539, 0.0, -1.923], [-7.693, 4.08, 0.0], [-3.846, 4.08, 0.0], [0.0, 4.08, 0.0], [-15.386, 4.08, 0.0], [-11.539, 4.08, 0.0], [-5.77, 2.72, 0.0], [-1.923, 2.72, 0.0], [-17.309, 2.72, 0.0], [-13.462, 2.72, 0.0], [-9.616, 2.72, 0.0], [-5.77, 1.36, 1.923], [-1.923, 1.36, 1.923], [-17.309, 1.36, 1.923], [-13.462, 1.36, 1.923], [-9.616, 1.36, 1.923], [-3.846, 0.0, 1.923], [-19.232, 0.0, 1.923], [-15.386, 0.0, 1.923], [-11.539, 0.0, 1.923], [-7.693, 0.0, 1.923], [-3.846, 4.08, 3.846], [0.0, 4.08, 3.846], [-15.386, 4.08, 3.846], [-11.539, 4.08, 3.846], [-7.693, 4.08, 3.846], [-1.923, 2.72, 3.846], [-17.309, 2.72, 3.846], [-13.462, 2.72, 3.846], [-9.616, 2.72, 3.846], [-5.77, 2.72, 3.846], [-1.929, 1.341, 5.811], [-17.324, 1.336, 5.758], [-13.429, 1.388, 5.764], [-9.653, 1.388, 5.763], [-5.763, 1.341, 5.764], [-0.01, -0.053, 5.81], [-15.374, 0.039, 5.731], [-11.542, 0.015, 5.783], [-7.708, 0.038, 5.737], [-3.847, -0.05, 5.812], [-15.347, 4.062, 7.583], [-9.701, 2.82, 7.636], [-13.386, 2.809, 7.646], [-7.739, 4.074, 7.605], [-19.221, 3.978, 7.739], [-3.873, 3.993, 7.749], [-5.838, 2.666, 7.704], [-17.247, 2.655, 7.697], [-1.935, 2.601, 7.821], [-11.544, 4.303, 7.846], [-15.173, 5.333, 9.533], [-7.921, 5.371, 9.55], [-17.204, 1.172, 9.569], [-5.891, 1.209, 9.592], [-19.233, 5.373, 9.631], [-9.563, 1.615, 9.623], [-3.895, 5.36, 9.671], [-13.557, 1.603, 9.641], [-1.948, 1.304, 9.83], [-11.554, 0.191, 10.019], [-8.627, 3.515, 10.977], [-14.503, 3.533, 11.01], [-16.794, 2.696, 11.311], [-6.357, 2.656, 11.395], [-4.279, 3.902, 11.488], [-18.724, 4.047, 11.521], [-11.602, 2.727, 11.853], [-1.878, 2.513, 12.507], [-6.672, 5.369, 12.558], [-16.351, 5.425, 12.569], [-13.182, 5.326, 13.194], [-8.221, 2.571, 13.319], [-3.522, 5.25, 13.498], [-17.997, 2.619, 13.514], [-9.975, 5.295, 13.658], [-14.736, 2.607, 13.872], [-0.332, 5.276, 14.081], [-5.042, 2.587, 14.045], [-12.306, 3.957, 15.435], [-7.544, 3.939, 15.556], [-9.943, 2.585, 15.565], [-14.712, 5.309, 15.569], [-12.293, 1.238, 15.571], [-7.528, 1.194, 15.656], [-17.118, 3.936, 15.692], [-2.696, 3.932, 15.734], [-5.112, 5.291, 15.699], [-2.69, 1.209, 15.757], [-17.12, 1.205, 15.727], [-0.319, 2.557, 15.755], [-0.298, 5.288, 17.486], [-14.694, 2.586, 17.367], [-9.93, 5.302, 17.31], [-5.127, 2.558, 17.46], [-16.292, 5.301, 17.971], [-11.527, 2.586, 17.897], [-6.738, 5.287, 17.982], [-1.922, 2.573, 18.074], [-17.923, 2.574, 18.6], [-13.116, 5.304, 18.554], [-8.342, 2.569, 18.546], [-3.524, 5.286, 18.635], [-15.515, 3.957, 20.322], [-10.731, 1.213, 20.298], [-5.93, 3.916, 20.333], [-1.09, 1.203, 20.394], [-15.522, 1.24, 20.33], [-10.718, 3.934, 20.3], [-5.93, 1.204, 20.348], [-1.097, 3.925, 20.358], [-17.921, 5.302, 20.359], [-13.118, 2.596, 20.299], [-8.334, 5.28, 20.314], [-3.517, 2.556, 20.362], [-17.904, 2.59, 22.107], [-13.122, 5.335, 22.072], [-8.313, 2.558, 22.074], [-3.512, 5.253, 22.113], [-14.706, 2.631, 22.688], [-9.933, 5.289, 22.62], [-5.121, 2.522, 22.696], [-0.299, 5.289, 22.668], [-16.323, 5.331, 23.269], [-11.524, 2.609, 23.268], [-6.732, 5.254, 23.266], [-1.905, 2.541, 23.301]]}}], "notes_on_the_results": {"notes": ["the search could add or remove atoms at the chemical potentials given, as if from a reservoir, and the interface energy includes what that gained; had the two crystals been their only source, with pure elements left over, the same cells would give 0.74 J/m², or less if those elements reacted in turn"]}, "run_times": ["structure search with the learned potential PET-MAD, 3 runs (76 to 208 atoms): 445 to 1,050 s each on 16 vCPUs (AMD EPYC, Intel Xeon).", "r²SCAN relaxation in our DFT code, 2 runs (122 to 208 atoms): 117 to 234 s each on 16 vCPUs (AMD EPYC).", "r²SCAN single point in our DFT code (122 atoms): 111 s on 16 vCPUs (AMD EPYC).", "r²SCAN single point in our DFT code (208 atoms): 389 s on 16 vCPUs (Intel Xeon)."]}